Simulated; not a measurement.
{"formula": "Ag2PdAuBr6", "space_group": "P1", "property": "relaxed structure and formation energy", "method": {"name": "r²SCAN+rVV10", "program": "dft"}, "notes": ["The values with spin–orbit coupling rest on a further run, with no atom moved and the spins started along c. All the others leave it out.", "The hull is built from a list of measured and predicted phases of these elements, in the same method. Most of those were relaxed by a learned potential and then loosely by DFT, which in a few left the potential's cell as it was.", "In our tests the cohesive energies of 22 transition metals missed by 0.4 eV per atom on average, and a compound carries its elements' errors in proportion.", "A label such as Ag1 counts that element's sites, in the structure's order.", "Our list of phases has no other structure of this formula, so none was compared.", "Its gap is called direct or indirect in the zone of the magnetic cell, which is twice as large as the crystal's primitive cell and folds its bands.", "Without a U, the gap in r²SCAN+rVV10 of a compound with moments on an open d shell can be several times too narrow.", "r²SCAN+rVV10 can choose the wrong magnetic order, or give one to a crystal that really has none."], "caution": "Some of these results are doubtful; see the notes after them.", "values": {"formation_energy_eV_per_atom": -0.297, "energy_above_hull_meV_per_atom": 56, "cohesive_energy_eV_per_atom": 2.65, "band_gap_eV": 0.39, "gap_is_direct": false, "least_direct_gap_eV": 0.45, "density_g_per_cm3": 6.2, "volume_Å3_per_atom": 26.75, "magnetic_order": "antiferromagnetic", "kind_of_order_is_decided_in_this_method": true, "net_moment_μB_per_formula_unit": 0.0, "formation_energy_with_spin_orbit_eV_per_atom": -0.291, "band_gap_with_spin_orbit_eV": 0.38, "dimensions_of_bonding": 3, "is_polar": true, "nearest_neighbours_Å": {"Pd–Br": 2.45, "Au–Br": 2.52, "Ag–Br": 2.66}, "neighbours": {"Ag1": "6 Br at 2.66 to 3.16 Å and 1 Pd at 2.88 Å [distorted AgBr₆ trigonal prism]", "Ag2": "6 Br at 2.74 to 3.17 Å and 1 Au at 3.20 Å [AgBr₆ octahedron, uneven bonds, angles 70 to 118°]", "Pd": "4 Br (2 at 2.45 and 2 at 2.46 Å) and 1 Ag at 2.88 Å [PdBr₄ square]", "Au": "6 Br (4 at 2.52 to 2.64 and 2 at 3.29 to 3.45 Å) and 1 Ag at 3.20 Å [AuBr₄ square, angles 82 to 95°]", "Br1 and Br6": "1 Au at 2.52 Å and 2 Ag at 2.66 to 2.96 Å", "Br2 and Br5": "1 Pd at 2.45 to 2.46 Å, 1 Au at 2.63 to 2.64 Å (Pd–Br–Au 113 to 116°) and 2 Ag at 3.04 to 3.17 Å", "Br3 and Br4": "1 Pd at 2.45 to 2.46 Å, 2 Ag at 2.67 to 2.87 Å and 1 Au at 3.29 to 3.45 Å"}, "lowest_mixture_of_other_formulas": [{"formula": "AgAuBr4", "space_group": "C2/c", "share_of_atoms": 0.4, "formation_energy_eV_per_atom": -0.293, "structure_is_by_analogy": true}, {"formula": "PdBr2", "space_group": "P2_1/c", "share_of_atoms": 0.3, "formation_energy_eV_per_atom": -0.4, "structure_is_by_analogy": true}, {"formula": "AgBr", "space_group": "Fm-3m", "share_of_atoms": 0.267, "formation_energy_eV_per_atom": -0.436, "structure_is_from": "the Materials Project"}, {"formula": "Au", "share_of_atoms": 0.033}], "energy_above_that_mixture_meV_per_atom": 56}, "structure": {"cell": {"a": 6.36, "b": 6.825, "c": 7.467, "alpha": 73.53, "beta": 69.61, "gamma": 62.94}, "sites": [["Ag", "1a", 0, 0, 0], ["Ag", "1a", 0.2418, 0.3912, 0.4985], ["Pd", "1a", 0.5012, 0.2091, 0.9759], ["Au", "1a", 0.491, 0.7119, 0.4866], ["Br", "1a", 0.0943, 0.7166, 0.7224], ["Br", "1a", 0.2513, 0.0618, 0.2667], ["Br", "1a", 0.4151, 0.0377, 0.7749], ["Br", "1a", 0.6044, 0.3791, 0.1643], ["Br", "1a", 0.7529, 0.3494, 0.6853], ["Br", "1a", 0.9076, 0.6795, 0.2724]], "relaxed_in": "r²SCAN+rVV10", "before_relaxation": {"source": "a calculated one from the Alexandria database", "space_group": "P1", "cell": {"a": 6.473, "b": 7.28, "c": 7.648, "alpha": 75.83, "beta": 66.33, "gamma": 64.16}, "sites": [["Ag", "1a", 0, 0, 0], ["Ag", "1a", 0.1935, 0.4446, 0.5051], ["Pd", "1a", 0.4965, 0.2363, 0.9687], ["Au", "1a", 0.4906, 0.7434, 0.4689], ["Br", "1a", 0.0651, 0.7911, 0.6967], ["Br", "1a", 0.2805, 0.0449, 0.2384], ["Br", "1a", 0.3703, 0.1287, 0.7553], ["Br", "1a", 0.617, 0.3452, 0.1834], ["Br", "1a", 0.7032, 0.4349, 0.6981], ["Br", "1a", 0.9279, 0.6768, 0.2556]]}}, "notes_on_the_results": {"notes": ["DFT reaches this structure both by itself and after a learned potential has taken the relaxation's first steps. No distortion of lower symmetry was looked for, except any that an order of spins or orbitals brings, so the crystal may be unstable against one.", "The crystal's relaxation moved far from the starting structure.", "Through its 6 Br, Ag1 shares edges with 1 Ag, 2 Pd and 1 Au, and corners with 4 Ag (Ag–Br–Ag 121 to 170°) and 4 Au. Through its 6 Br, Ag2 shares edges with 1 Ag, 1 Pd and 3 Au, and corners with 4 Ag (Ag–Br–Ag 121 to 170°) and 2 Pd. Through its 4 Br, Pd shares edges with 3 Ag, and corners with 2 Ag and 4 Au. Through its 6 Br, Au shares edges with 4 Ag, and corners with 4 Ag and 4 Pd.", "The formation energy is relative to fcc Ag, fcc Pd (ferromagnetic in r²SCAN+rVV10, unlike the real metal; the moments lower that metal by about 10 meV per Pd atom), fcc Au and solid Br₂.", "Spin–orbit coupling changes the gap by at most a third, and on average narrows the direct gaps by under a third of the least one, so the bands are taken not to be inverted by it."], "on_the_method": {"known_error": "On compounds with a large volume per atom in our tests, it missed measured formation enthalpies by 0.06 eV per atom and volumes by 1.7% on average. Its competing phases and elements may have used any of our builds. Put on one zero, their energies agreed within 0.13 meV per atom in nine of ten, but about one magnetic run in fifty ended in another state."}}, "run_times": {"relaxation_and_ground_state": ["The learned potential PET-MAD, first guess at the structure, which DFT may not use (10 atoms): 17 s on 4 vCPUs (Intel Xeon).", "r²SCAN+rVV10 single point, 24 runs (spin-polarised): from 7 s (10 atoms, 48 k-points, light settings) to 49 s (20 atoms, 90 k-points) on 16 vCPUs (Intel Xeon), summing to 9.0 min.", "r²SCAN+rVV10 single point (10 atoms, 48 k-points, light settings): 20 s on 4 vCPUs (Intel Xeon).", "r²SCAN+rVV10 relaxation, 3 runs (10 atoms, spin-polarised): from 18 s (48 k-points, 2 steps) to 46 s (80 k-points, 8 steps) on 16 vCPUs (Intel Xeon), summing to 97 s.", "r²SCAN+rVV10 single point with band energies, 4 runs (20 atoms, spin-polarised): from 23 s (24 k-points, bands at 12 k-points) to 3.0 min (90 k-points, bands at 125 k-points) on 16 vCPUs (Intel Xeon), summing to 6.3 min.", "r²SCAN+rVV10+SOC single point with band energies, 2 runs (20 atoms, 24 k-points): 61 s (bands at 12 k-points) and 74 s (with a search for the band edges over many further k-points) on 16 vCPUs (Intel Xeon).", "Together these used 5.2 vCPU-hours."]}}